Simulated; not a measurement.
{"material": "amorphous Zr₆₆Al₃₄ oxide", "nominal_atomic_percent": {"Al": 12.01, "O": 64.66, "Zr": 23.32}, "how_its_cells_were_made": "The learned potential PET-MAD-S 1.6 cooled 6 melts of about 100 atoms (starting temperature 3500 to 3900 K) at 77 to 87 K/ps, with its pressure corrected to DFT's, to 45% of their starting temperature, and then to 300 K in a few ps. VASP, in r²SCAN+rVV10 without spin, then relaxed each glass's atoms and volume at 0 K. Springs kept the hot anions from pairing. So fast a quench leaves more disorder than a real glass has, and the composition may really crystallise or unmix.", "cell": "Number 1 of 6. One cell's values scatter about the glass's.", "atoms_in_the_cell": {"Al": 12, "O": 64, "Zr": 23}, "structure": {"method": "A learned potential's quench, last relaxed in r²SCAN+rVV10 by our DFT code.", "cubic_cell_side_angstrom": 10.548, "positions_angstrom": {"Al": [[6.92, 6.29, 9.51], [4.25, 0.22, 5.46], [2.31, 0.34, 7.05], [10.43, 6.84, 1.81], [2.45, 0.14, 2.23], [2.51, 5.93, 1.58], [10.23, 2.12, 6.86], [3.92, 6.94, 9.22], [8.78, 2.31, 2.83], [9.87, 10.23, 4.55], [5.06, 4.9, 7.09], [6.79, 10.01, 3.91]], "O": [[8.67, 6.2, 5.4], [3.75, 5.85, 7.82], [10.43, 7.43, 0.11], [4.8, 3.43, 8.06], [3.53, 8.56, 10.32], [10.31, 3.24, 2.91], [5.84, 9.67, 0.02], [2.21, 4.59, 2.8], [4.9, 4.05, 3.27], [3.51, 4.67, 0.57], [9.16, 0.64, 3.15], [7.77, 2.57, 1.41], [4.24, 0.26, 1.53], [0.65, 6.25, 5.42], [9.48, 5.88, 2.98], [8.25, 8.53, 7.35], [2.62, 10.04, 5.55], [2.15, 10.11, 8.64], [10.17, 3.9, 10.19], [8.21, 9.2, 4.57], [8.1, 3.37, 4.08], [2.2, 1.9, 2.55], [7.26, 1.32, 9.68], [6.36, 10.16, 8.05], [6.45, 6.06, 7.79], [0.83, 5.36, 1.01], [1.42, 4.64, 8.09], [2.05, 2.36, 10.28], [5.64, 9.76, 5.27], [6.26, 4.5, 5.77], [6.49, 1.06, 3.17], [10.04, 9.87, 9.71], [9.62, 3.69, 6.29], [6.35, 8.73, 2.74], [4.69, 8.19, 8.01], [1.5, 7.27, 2.48], [4.25, 1.75, 4.64], [1.32, 1.69, 7.47], [9.37, 8.25, 2.34], [6.2, 7.18, 5.12], [8.03, 10.33, 0.93], [5.29, 6.45, 10.27], [0.82, 10.05, 3.26], [7.31, 4.9, 10.53], [10.25, 1.63, 0.73], [4.71, 1.33, 9.6], [7.43, 3.42, 8.23], [3.87, 4.6, 5.58], [0.14, 8.8, 5.37], [2.29, 6.62, 10.01], [0.82, 7.53, 8.06], [4.14, 6.62, 2.21], [1.46, 10.12, 0.77], [6.63, 1.71, 6.06], [9.59, 1.89, 8.53], [9.93, 0.89, 5.75], [3.23, 7.03, 5.0], [3.27, 9.24, 3.03], [6.59, 5.97, 2.8], [4.1, 0.65, 7.2], [5.36, 3.02, 0.67], [9.22, 5.89, 8.14], [7.68, 7.78, 9.87], [1.44, 3.76, 5.23]], "Zr": [[7.97, 7.26, 3.58], [7.88, 9.64, 9.55], [6.14, 1.78, 7.95], [1.38, 8.53, 9.88], [2.18, 5.4, 6.44], [3.82, 3.16, 9.84], [4.41, 9.95, 9.06], [6.34, 8.39, 6.76], [9.88, 7.51, 6.71], [0.37, 5.66, 9.42], [9.94, 10.12, 1.57], [8.02, 4.8, 6.87], [0.99, 3.3, 1.33], [2.94, 3.19, 3.98], [8.39, 3.05, 10.07], [4.84, 6.03, 4.2], [10.14, 4.6, 4.46], [0.62, 1.08, 9.47], [4.69, 8.74, 1.6], [5.58, 4.99, 1.28], [1.84, 8.34, 4.24], [6.22, 2.77, 4.46], [6.16, 1.07, 0.99]]}}, "density": {"method": "The volume that VASP's r²SCAN+rVV10 gave after the learned potential's quench.", "known_error": "It was 4% from the measured density (root mean square) in 45 oxide glasses and dense films.", "g_per_cm3": 4.88}, "thermal_conductivity": {"method": "Calculated by the harmonic theory of Allen and Feldman, in r²SCAN+rVV10 without spin, by our plane-wave PAW DFT code. That relaxed the cell's atoms again at its volume, to 0.003 eV/Å, and found its force constants by perturbation theory, at 500 eV and Γ. They were interpolated to 4×4×4 wavevectors, with the long-ranged forces of the Born charges. A mode's diffusivity sums its couplings to the others by the heat flux, and we gave that sum's delta function a Gaussian's standard deviation of 1.3 meV, which is four spacings of the lower half of the modes. The modes have Bose–Einstein statistics, and the structure is frozen at every temperature. Anharmonicity, the long free paths of sound waves, any electrons' heat and a film's interfaces are left out.", "known_error": "It usually reads low, and it failed its check on films. For about 55 bulk oxide glasses at room temperature, it gave a median 0.8 of the measured value, and 0.65 to 1.1 for eight in ten. About a quarter of those were measured as diffusivities, which we multiplied by our own heat capacities. For 19 oxide and nitride films the median was 0.8 too, but that range was 0.5 to 1.6, and it predicted the changes between one laboratory's films no better than assuming none. In–Zn and In–Ga–Zn oxides read 0.45 to 0.75, and no oxide of Hf or Zr could be checked. Other temperatures are nearly unchecked, and the cold values can be much lower still, as Si₃N₄'s was at 100 K.", "at_300_k_w_per_m_k": 1.09, "along_x_y_and_z_at_300_k_w_per_m_k": [1.14, 1.09, 1.04], "by_temperature_w_per_m_k": {"100 K": 0.493, "150 K": 0.719, "200 K": 0.885, "250 K": 1.01, "300 K": 1.09, "400 K": 1.2, "500 K": 1.26, "600 K": 1.3}}, "dielectric_response": {"method": "Perturbation theory in r²SCAN+rVV10 by our DFT code, on a shifted 2×2×2 mesh, with the ions' part from the harmonic modes at Γ. One soft mode can dominate that part in a cell.", "known_error": "These weren't themselves checked against measurements. In 356 oxide cells both constants were a median 2% above those of a method in VASP, whose static constant erred by about 25% against measured oxides. That one was 1.6 to 1.8 times too high for five of nine films with much La or Zr, and only 0.4 to 0.6 of the four highest measured constants, those of Nb₂O₅, SrTa₂O₆, LaLuO₃ and a bismuth borate.", "electronic_dielectric_constant": 4.17, "static_dielectric_constant": 17.8, "mean_born_charges_e": {"Al": 3.02, "O": -2.36, "Zr": 5.0}}, "run_times": ["r²SCAN+rVV10 relaxation, perturbation theory with a field and Allen–Feldman sums in our DFT code (99 atoms): 423 s on 16 vCPUs (AMD EPYC)."]}